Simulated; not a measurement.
{"formula": "SrPtIO6", "space_group": "P312", "property": "magnetic ground state among collinear orders", "method": {"name": "r²SCAN", "program": "dft", "known_error": "On insulators without a U in our tests, it told rightly whether a magnet has a net moment or is an antiferromagnet in 124 of 135, missed measured ordered moments by 0.4 μB on average, and gave an order to 9 of 22 that really have none. Its competing phases and elements may have used any of our builds. Put on one zero, their energies agreed within 0.13 meV per atom in nine of ten, but about one magnetic run in fifty ended in another state."}, "notes": ["The moments are spins alone, and a site's is that within a sphere whose radius is about 0.4 of its atom's shortest bond.", "The values leave out spin–orbit coupling.", "The ground state's two gaps alone don't show whether spin–orbit coupling has inverted the bands.", "With spin–orbit coupling a gap in r²SCAN is usually too narrow, unless the bands are inverted, so it needn't be nearer the real one than the gap without."], "caution": "Some of these results are doubtful; see the notes after them.", "values": {"magnetic_order": "antiferromagnetic", "kind_of_order_is_decided_in_this_method": true, "net_moment_μB_per_formula_unit": 0.0, "site_moments_μB": {"Pt": [0.08, -0.08], "I": [0.08, -0.08], "O": [0.12, -0.12]}, "list_of_orders": [{"order": "the ground state's order (spins opposed in none of the O–O pairs at 2.91 Å and all at 3.49 Å)", "energy_meV_per_magnetic_atom": -6.6}, {"order": "spins opposed in 2/3 of the O–O pairs at 2.91 Å and all at 3.49 Å", "energy_meV_per_magnetic_atom": -0.7}, {"order": "parallel spins", "energy_meV_per_magnetic_atom": 0}, {"order": "spins opposed in 2/3 of the O–O pairs at 2.91 Å and none at 3.49 Å", "energy_meV_per_magnetic_atom": 0.1}]}, "structure": {"cell": {"a": 5.327, "c": 5.399}, "sites": [["Sr", "1a", 0, 0, 0], ["Pt", "1d", "1/3", "2/3", 0.5], ["I", "1f", "2/3", "1/3", 0.5], ["O", "6l", 0.0027, 0.3689, 0.704]], "relaxed_in": "r²SCAN", "starting_structure": "a calculated one from the Alexandria database"}, "ground_state": {"method": "r²SCAN", "program": "dft", "energy_above_hull_meV_per_atom": 106}, "notes_on_the_results": {"notes": ["By their coarse meshes of k-points, the list's energies can be several meV off.", "Spins are parallel out to 5.33 Å, and opposed in all of the Pt–Pt pairs at 5.40 Å and in all at 7.58 Å. Each spin is spread over several atoms or lies between them. The spin density's absolute value adds up to 1.09 μB per formula unit, and the moments within atomic spheres, without their signs, to 0.89. The state that counts as parallel spins has a net moment of 1.00 μB per formula unit.", "This is the lowest state found from eight collinear starts. The list's distances and energies, per Pt, are from rougher runs with fewer k-points, on the structure relaxed from parallel spins. With the full k-points, and relaxed only where that promised a gain, this state lies 6.6 meV per Pt below parallel spins. Relaxing this order promised next to no gain, so its structure is the one to which the parallel start relaxed. The list leaves out the starts that lost their opposed spins, or that were compared only on other k-points. In the list, the state at 0 is a metal. On the structure relaxed from parallel spins, this order lies 6.6 meV per Pt below them with the full k-points, and 6.6 below them with a finer mesh.", "Where a spin is spread over several atoms, as here, the gap in r²SCAN was typically about half of HSE06's in our tests."]}}